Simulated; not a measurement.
{"what": "The passage of one Ne atom from the gas through monolayer 1H-MoS₂ with no defect.", "series": ["Gases through monolayer 1H-MoS₂ with no defect (the gas changes)", "Ne through openings in monolayer 1H-MoS₂ (the opening changes)", "Ne through sheets with no defect (the sheet changes)"], "method": "Plane-wave PAW DFT in VASP 6.6.1, with Gaussian smearing of 0.01 eV, and a correction of the energy for the cell's dipole. Structures, and every value that names no other method, are from r²SCAN+rVV10 on Γ alone, at its own lattice constant. Structures, paths and vibrations are on quicker settings (450 eV, coarser grids and softer datasets), and the values under energies are single points at 500 eV. At each minimum and top the next lower total moment was tried too. So was the next higher, if the free guest and the empty sheet have that much, if moments were opposed, or if the gap for turning a spin was under 1.2 eV. Where a low-lying state had two or more unpaired electrons on separate atoms, one start with those opposed was tried as well. The values of HSE06+D3(BJ), rev-vdW-DF2, RPBE+D3(0) are single points at those structures, from r²SCAN+rVV10's lowest spin state and any of another total within 0.4 eV, and not their own minima or saddles. D3 is added by the library dftd3, with no three-body term. Each value under energies includes the change that r²SCAN+rVV10 gave on a shifted 2×2 k-mesh. The periodic cell is neutral, with one guest, and the sheet free-standing, with no substrate or field. Spin is collinear, with no spin–orbit coupling. Energies are static, with no zero-point or thermal terms, except where they say so.", "search": "The learned potential PET-MAD-S 1.6 proposed the structures. It relaxed the gas from 36 random places and turns within the sheet, each at a fixed height and within 2.0 Å of the cell's middle, and from ten above it. From 5 of the lowest of those in which the gas and the sheet stayed whole, it pulled the gas out to both sides, which gave 5 whole ways through. r²SCAN+rVV10 followed the lowest from end to end, by our own optimiser: each image was relaxed across the path, with a spring to its proposed place, and the saddles of any highest humps were then converged with no spring. A saddle's order was tested only in the gas's own vibrations. Minima were relaxed in r²SCAN+rVV10 with every atom free and the cell fixed. No way was tried on which the gas comes out in pieces or changes atoms with the sheet, and reactions weren't searched for, so a lower route or minimum may exist.", "lab_check": "This kind missed four of its five marks against measurements, in r²SCAN+rVV10, one of them only for want of two rates. The barriers out of bilayer silica's cage for Ar, Kr and Xe are 1% under, 11% over and 22% over those that we infer from release temperatures on Ru (Zhong et al., Adv. Funct. Mater. 29, 1806583), so their rise from Ar to Xe is 57% too steep. Ten wells on graphene are 19% deeper in all than values scaled from graphite's, and neon's twice as deep. Three wells' heights are within 4%. Of twelve measured limits on rates through perfect sheets, ten are met, and for two we have no rate. We found no measured barrier for a known vacancy, boundary or hole, so those are unchecked.", "known_errors": "The search can miss a lower path or minimum. Eight random cases were searched again, harder and from another seed: seven gave the same within 2 meV, and one a top 16% higher. In cells 1.8 times as large, three cases on graphene and h-BN had tops and wells within 7%. The other functionals are at the main one's lattice constant, so part of their spread is strain. In graphene and h-BN, RPBE gains about 0.8 eV for each Å by which the sheet's bonds lengthen in all, which can be most of a low barrier, and rev-vdW-DF2 a third of that. On the chalcogenides that turns the relaxations' noise into up to 0.01 eV, or all of helium's well. ", "definitions": "Energies count from the free, relaxed gas and the empty sheet, unless they say otherwise. The path runs from above the sheet to below it. A height is that of the gas's centre of mass over the sheet's middle plane, as that lies about the opening. A well is a minimum in which the gas is whole, and none of its atoms lies within 1.2 times their covalent radii's sum of one of the sheet's. A minimum that fails that test counts as bonded, but for a noble gas's. The energy that is simply called the well's is that of the lowest before the path's first hump, or where the faces are alike, of any deeper one after its last, whose mirror image would come first. One within the opening is any between the first and last humps, and can lie outside the sheet. The contacts are the shortest, and the tightest for the atoms' covalent radii, and needn't be whole shells. An element's widening is the mean move, away from the gas and within the sheet's plane, of its atom that is nearest to the gas and any up to 0.3 Å further.", "empty_sheet": {"cell": "Mo27S54", "lattice_constant_A": 3.176, "faces_are_alike": true, "widest_straight_channel_radius_to_the_nuclei_A": 1.83, "cell_moment_muB": 0, "gap_between_the_cells_levels_at_Γ_eV": {"r²SCAN+rVV10": 1.78, "HSE06+D3(BJ)": 2.17}}, "free_gas": {"moment_muB": 0}, "energies": {"top_over_the_free_gas_eV": {"r²SCAN+rVV10": 8.08, "HSE06+D3(BJ)": 8.51, "rev-vdW-DF2": 8.06, "RPBE+D3(0)": 8.57}, "well_over_the_free_gas_eV": {"r²SCAN+rVV10": -0.054, "HSE06+D3(BJ)": -0.047, "rev-vdW-DF2": -0.037, "RPBE+D3(0)": -0.038}, "well_within_the_opening_over_the_free_gas_eV": {"r²SCAN+rVV10": 8.04, "HSE06+D3(BJ)": 8.51, "rev-vdW-DF2": 8.05, "RPBE+D3(0)": 8.57}, "top_over_the_well_eV": {"r²SCAN+rVV10": 8.14, "HSE06+D3(BJ)": 8.56, "rev-vdW-DF2": 8.1, "RPBE+D3(0)": 8.61}, "top_over_the_well_within_the_opening_eV": {"r²SCAN+rVV10": 0.047, "HSE06+D3(BJ)": 0.001, "rev-vdW-DF2": 0.016, "RPBE+D3(0)": 0.002}}, "agreement": {"top_over_the_free_gas": "The 4 functionals span 0.51 eV (6% of r²SCAN+rVV10's value), and agree on the sign.", "well_over_the_free_gas": "The 4 functionals span 0.017 eV (31% of r²SCAN+rVV10's value), and agree on the sign."}, "the_gas's_vibrations_per_cm": {"about": "Harmonic, with the sheet held still, and negative where imaginary. Those under about 100 are within the noise.", "at_the_top": [509, 517], "along_the_path": 222}, "what_zero_point_energy_would_add_to_the_top_eV": 0.064, "rates": {"about": "Passages a second through one opening, from the gas at 1 bar, by harmonic transition-state theory with no tunnelling: the prefactor times exp(−top/kT). The prefactor has the ideal gas's free energy, and its vibrations and zero-point energy, free and at the top, with the sheet held still and soft or imaginary modes taken as at least 50 cm⁻¹. It counts one saddle, however many alike there are, and assumes that the opening is empty, so it's rough, by a factor of ten or more. A method whose rate would exceed that at which the gas arrives at the channel is left out.", "at_25_C": {"the_gas's_entropy_J_per_mol_K": 146, "log10_of_arrivals_per_s": 8.6, "log10_of_the_prefactor_per_s": 5.2, "log10_of_the_rate_per_s": {"r²SCAN+rVV10": -131.3, "HSE06+D3(BJ)": -138.6, "rev-vdW-DF2": -131.0, "RPBE+D3(0)": -139.6}, "spread_in_decades": 8.6}, "at_400_C": {"the_gas's_entropy_J_per_mol_K": 163, "log10_of_arrivals_per_s": 8.4, "log10_of_the_prefactor_per_s": 5.6, "log10_of_the_rate_per_s": {"r²SCAN+rVV10": -54.9, "HSE06+D3(BJ)": -58.1, "rev-vdW-DF2": -54.8, "RPBE+D3(0)": -58.6}, "spread_in_decades": 3.8}}, "well_before_the_top": {"height_A": 4.49, "closest_contacts_A": ["Ne to S 3.45", "Ne to S 3.45", "Ne to S 3.46"], "bader_charge_e": -0.01, "largest_move_of_a_sheet_atom_A": 0.0, "cell_moment_muB": 0, "gap_between_the_cells_levels_at_Γ_eV": {"r²SCAN+rVV10": 1.78, "HSE06+D3(BJ)": 2.17}}, "well_within_the_opening": {"height_A": -0.02, "closest_contacts_A": ["Ne to Mo 2.11", "Ne to Mo 2.11", "Ne to Mo 2.11"], "bader_charge_e": -0.1, "widening_A": {"Mo": 0.27}, "largest_move_of_a_sheet_atom_A": 0.27, "cell_moment_muB": 0, "gap_between_the_cells_levels_at_Γ_eV": {"r²SCAN+rVV10": 1.02, "HSE06+D3(BJ)": 1.34}}, "top_of_the_path": {"height_A": -0.53, "closest_contacts_A": ["Ne to Mo 2.15", "Ne to Mo 2.15", "Ne to Mo 2.15"], "bader_charge_e": -0.11, "widening_A": {"Mo": 0.25}, "largest_move_of_a_sheet_atom_A": 0.31, "cell_moment_muB": 0, "gap_between_the_cells_levels_at_Γ_eV": {"r²SCAN+rVV10": 1.01, "HSE06+D3(BJ)": 1.35}, "energy_of_deforming_the_sheet_alone_eV": 2.57}, "path": {"about": "In r²SCAN+rVV10 on the quicker settings and the coarser mesh, with the smearing's entropy. Here energies count from the first image, in which the gas is already near the sheet, at about -0.05 eV from the free gas. The images include the saddles that were climbed. The others are only roughly relaxed, on springs, and can lie a few per cent over those. Of two humps that mirror each other only one was climbed. ", "images_height_A": [4.56, 4.05, 3.56, 3.03, 2.52, 1.99, 1.47, 0.97, 0.48, 0.02, -0.53, -0.94, -1.44, -1.96, -2.48, -2.99, -3.51, -4.02, -4.56], "images_eV": [0.0, 0.03, 0.23, 1.0, 2.49, 4.52, 6.55, 7.8, 8.05, 7.99, 8.05, 7.84, 6.65, 4.65, 2.6, 1.08, 0.27, 0.03, 0.0], "saddles": [{"height_A": -0.53, "eV": 8.05}]}, "structures": {"about": "Cartesian positions in Å, from r²SCAN+rVV10, of the guest and then of 24 of the sheet's atoms about its way.", "cell": [[14.29, 8.25, 0.0], [-14.29, 8.25, 0.0], [0.0, 0.0, 17.0]], "empty": ["Mo 4.76 -0.92 0.00", "Mo 3.17 1.83 0.00", "S 4.76 0.92 1.56", "S -3.18 3.67 -1.56", "Mo 0.00 1.83 0.00", "S 1.59 0.92 1.56", "S 1.59 0.92 -1.56", "Mo -1.59 4.58 0.00", "S 0.00 3.67 1.56", "S 0.00 3.67 -1.56", "S 3.18 3.67 1.56", "S 3.18 3.67 -1.56", "Mo 0.00 -3.67 0.00", "Mo -1.59 -0.92 0.00", "S 0.00 -1.83 1.56", "S 0.00 -1.83 -1.56", "Mo 1.59 -0.92 0.00", "S 3.18 -1.83 1.56", "S 3.18 -1.83 -1.56", "S -3.18 -1.83 1.56", "S -3.18 -1.83 -1.56", "Mo -3.18 1.83 0.00", "S -1.59 0.92 1.56", "S -1.59 0.92 -1.56"], "well_before_the_top": ["Ne 1.59 -0.92 4.49", "Mo 4.76 -0.92 0.00", "Mo 3.18 1.83 0.00", "S 4.76 0.92 1.56", "S -3.18 3.67 -1.56", "Mo 0.00 1.83 0.00", "S 1.59 0.92 1.56", "S 1.59 0.92 -1.56", "Mo -1.59 4.58 0.00", "S 0.00 3.67 1.56", "S 0.00 3.67 -1.56", "S 3.18 3.67 1.56", "S 3.18 3.67 -1.56", "Mo 0.00 -3.67 0.00", "Mo -1.59 -0.92 0.00", "S 0.00 -1.83 1.56", "S 0.00 -1.83 -1.56", "Mo 1.59 -0.92 0.00", "S 3.18 -1.83 1.56", "S 3.17 -1.83 -1.56", "S -3.17 -1.83 1.56", "S -3.18 -1.83 -1.56", "Mo -3.18 1.83 0.00", "S -1.59 0.92 1.56", "S -1.59 0.92 -1.56"], "well_within_the_opening": ["Ne 0.00 0.00 -0.03", "Mo 4.82 -0.95 0.00", "Mo 3.24 1.87 0.00", "S 4.79 0.91 1.56", "S -3.19 3.70 -1.56", "Mo 0.00 2.11 -0.01", "S 1.68 0.97 1.55", "S 1.69 0.97 -1.57", "Mo -1.59 4.65 0.00", "S 0.00 3.80 1.60", "S 0.00 3.81 -1.61", "S 3.18 3.70 1.56", "S 3.19 3.70 -1.56", "Mo 0.00 -3.74 0.00", "Mo -1.82 -1.05 -0.01", "S 0.00 -1.94 1.55", "S 0.00 -1.95 -1.57", "Mo 1.82 -1.05 -0.01", "S 3.29 -1.90 1.60", "S 3.30 -1.91 -1.61", "S -3.29 -1.90 1.60", "S -3.30 -1.91 -1.61", "Mo -3.24 1.87 0.00", "S -1.68 0.97 1.55", "S -1.69 0.97 -1.57"], "top_of_the_path": ["Ne 0.00 0.00 -0.66", "Mo 4.81 -0.95 -0.01", "Mo 3.25 1.88 -0.03", "S 4.76 0.90 1.56", "S -3.21 3.73 -1.55", "Mo 0.00 2.09 -0.13", "S 1.59 0.92 1.39", "S 1.82 1.05 -1.71", "Mo -1.59 4.64 -0.01", "S 0.00 3.73 1.54", "S 0.00 3.86 -1.65", "S 3.16 3.67 1.56", "S 3.21 3.73 -1.55", "Mo 0.00 -3.75 -0.03", "Mo -1.81 -1.04 -0.13", "S 0.00 -1.83 1.39", "S 0.00 -2.10 -1.71", "Mo 1.81 -1.04 -0.13", "S 3.23 -1.87 1.54", "S 3.34 -1.93 -1.65", "S -3.23 -1.87 1.54", "S -3.34 -1.93 -1.65", "Mo -3.25 1.88 -0.03", "S -1.59 0.92 1.39", "S -1.82 1.05 -1.71"]}, "run_times": ["r²SCAN+rVV10 relaxations of the perfect sheet's unit in VASP, at eight lattice constants (3 atoms): 1,317 s on 8 vCPUs (AMD EPYC).", "r²SCAN+rVV10 relaxation in VASP, with any trials of other spin states, 5 runs (81 to 82 atoms): 255 to 2,209 s each on 32 vCPUs (AMD EPYC, Intel Xeon).", "a search for resting places and paths, by the learned potential PET-MAD-S 1.6 (82 atoms): 713 s on 8 vCPUs (AMD EPYC).", "r²SCAN+rVV10 relaxation of one image across its path, in VASP, 19 runs (82 atoms): 380 to 1,124 s each on 16 vCPUs (AMD EPYC, Intel Xeon).", "r²SCAN+rVV10 search for a saddle in VASP, with the guest's vibrations and any trials of other spin states there (82 atoms): 4,242 s on 32 vCPUs (AMD EPYC).", "single points in VASP, with any trials of other spin states, by r²SCAN+rVV10, rev-vdW-DF2, RPBE+D3(0), 4 runs (81 to 82 atoms): 3,059 to 10,808 s each on 16 vCPUs (AMD EPYC, Intel Xeon).", "single points in VASP, with any trials of other spin states, by r²SCAN+rVV10, HSE06+D3(BJ), 4 runs (81 to 82 atoms): 1,816 to 6,070 s each on 32 vCPUs (AMD EPYC, Intel Xeon).", "single points in VASP, with any trials of other spin states, by r²SCAN+rVV10 (81 atoms): 577 s on 16 vCPUs (AMD EPYC).", "single points in VASP, with any trials of other spin states, by r²SCAN+rVV10, rev-vdW-DF2, RPBE+D3(0) (1 atoms): 279 s on 8 vCPUs (Intel Xeon).", "single points in VASP, with any trials of other spin states, by r²SCAN+rVV10, HSE06+D3(BJ) (1 atoms): 217 s on 8 vCPUs (AMD EPYC).", "single points in VASP, with any trials of other spin states, by r²SCAN+rVV10 (1 atoms): 58 s on 8 vCPUs (AMD EPYC)."]}